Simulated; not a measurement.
{"formula": "FePt2Au", "space_group": "R-3m", "property": "orbital make-up of the electronic states", "method": {"name": "r²SCAN, with Löwdin's projections of the states", "program": "our DFT code", "known_error": "In our tests on 61 crystals, our DFT code and VASP agreed within 0.05 eV on a centre and 1 point on a share nine times in ten, but another choice of orbitals often changes a share by 10 to 60% of itself, and typically moves a centre by 0.1 eV, or by 0.3 for an early metal's d and 0.7 for a metal's p."}, "notes": ["Our DFT code projects the states on free atoms' orbitals, made orthogonal by Löwdin's method, and our own script averages over energy, so counts and shares are approximate.", "A shell's centre is the mean energy of the middle 80% of its filled states, over all its element's atoms, and its marks are the means around their 10% and 90% points. Its count includes its share of the bonds, so a formally empty shell has one too.", "Energies are from the Fermi level, and states are counted down to −12 eV. A shell may have gaps between its marks, so its centre is a mean and needn't be a level. Weight in a distant band can pull a mark far out, and the centre too.", "Densities of states are of both spins, and are converged to about 5%, except beside narrow peaks and in dips. Those at the Fermi level are averaged over about 0.1 eV, so beside a steep edge they take in its tail.", "The rest of the states lies in shells that aren't named, such as most elements' outer s, or in no orbital, as between the atoms. Most metals' empty p shells aren't projected on, so their neighbours' counts and shares take in part of that weight.", "These states are calculated without spin–orbit coupling, which would split Au 5d and Pt 5d.", "The remaining notes are on the crystal's structure and ground state.", "r²SCAN puts the magnetic metals Cr, Fe and Co too low in energy beside many of their compounds, so one that has been made can seem unstable, most of all where that element is among its competing phases.", "r²SCAN can give a metal moments that are too large, or that the real one lacks, and can choose the wrong order."], "caution": "The crystal's structure or ground state is in some doubt; see the notes after the results.", "values": {"filled_shells": {"Fe 3d": {"electrons_per_atom": 6.5, "centre_eV": -3.54, "lower_mark_eV": -5.7, "upper_mark_eV": -0.9}, "Pt 5d": {"electrons_per_atom": 9.0, "centre_eV": -3.52, "lower_mark_eV": -6.1, "upper_mark_eV": -1.2}, "Au 5d": {"electrons_per_atom": 9.7, "centre_eV": -4.49, "lower_mark_eV": -6.7, "upper_mark_eV": -2.1}}, "states_at_the_fermi_level_per_eV_per_atom": 0.57, "mean_states_per_eV_per_atom_in_ranges_from_the_fermi_level": {"−1.5 to 0 eV": 0.77, "−0.3 to 0 eV": 0.61, "0 to 0.3 eV": 0.58, "0 to 1.5 eV": 0.67}, "shares_at_the_fermi_level_percent": {"Pt 5d": 40, "Fe 3d": 36, "Au 5d": 4, "the rest": 20}, "states_at_the_fermi_level_per_eV_per_atom_of_its_element": {"Fe 3d": 0.82, "Pt 5d": 0.46, "Au 5d": 0.088}}, "structure": {"cell": {"a": 2.783, "c": 27.306}, "sites": [["Fe", "3a", 0, 0, 0], ["Pt", "6c", 0, 0, 0.2577], ["Au", "3b", 0, 0, 0.5]], "relaxed_in": "r²SCAN", "starting_structure": "a calculated one from the Alexandria database"}, "ground_state": {"method": "r²SCAN", "program": "our DFT code", "energy_above_hull_meV_per_atom": 79, "magnetic_order": "antiferromagnetic", "kind_of_order_is_decided_in_this_method": false}, "notes_on_the_results": {"notes": ["Within 1.5 eV of the Fermi level the density of states, per eV and atom and averaged over about 0.1 eV, is highest (1.41) at −1.45 eV. Within 1.5 eV of the Fermi level it is lowest (0.55) at −0.90 eV.", "The remaining notes are on the crystal's structure and ground state.", "The magnetic order is undecided, since the lowest states are too close to rank with confidence."]}, "run_times": {"this_property": ["Our DFT code, r²SCAN single point with density of states (8 atoms, 15×15×15 k-mesh, 27×27×27 k-mesh for the density of states, spin-polarised): 4.6 min on 16 vCPUs (AMD EPYC)."]}}